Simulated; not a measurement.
{"formula": "BaSi4O9", "space_group": "P321", "property": "point defect", "of": {"defect": "Cl on O's site", "site": ["O", "6g", 0.1114, 0.7863, 0.33]}, "method": {"name": "r²SCAN supercell at one k-point, searched from several starting structures in PBEsol, relaxed in VASP, given its energies by single points in our DFT code, corrected for its size, and set against HSE06's band edges", "program": "VASP 6.6.1 for the supercells' structures, with our DFT code for their energies, our DFT code for the band edges and the permittivity, and pydefect 0.10.1 for the correction", "known_error": "Twenty donors' levels were 0.15 eV from measured ones on average, but the seven deeper than 0.1 eV were 0.4 off and the worst 1.4; formation energies were 0.5 eV off for Schottky and Frenkel pairs, nearly all in halides, and a like calculation of neutral oxygen vacancies was 0.8 eV off. All those tests but the oxygen vacancies' had VASP's energies for the supercells, and not our DFT code's. The cells weren't relaxed again in our DFT code, which would usually change the energies only slightly."}, "notes": ["A charge more negative than −1 would be unusual for this defect, and isn't counted. Its last electrons may be trapped on the host's atoms beside it. Whether a charge more negative than −1 is stable isn't known, since that turns on an energy that this method can't give.", "The remaining notes are on the crystal's structure and ground state.", "The measured crystal that matches it was made under high pressure, and may be only metastable at normal pressure.", "A real form can lie above another if it is made at high pressure or temperature. DFT can also misrank two forms, as r²SCAN puts rutile above anatase, and hcp Co above bcc.", "The gap in r²SCAN is typically 20 to 30% too narrow, by our tests."], "caution": "Some of these results are doubtful; see the notes after them.", "values": {"host_band_gap_eV": 6.45, "stable_charges": [1, -1], "further_charges_may_be_stable": true, "transition_levels": [{"charges": "+1/-1", "above_valence_band_eV": 5.31, "below_conduction_band_eV": 1.14}], "formation_energy_with_fermi_level_at_valence_band_top_eV": {"+1": -0.88, "0": 4.97, "-1": 9.74}, "formation_energy_with_fermi_level_in_mid_gap_eV": 2.34, "growth_for_these_energies": {"favours_the_defect": "most", "chemical_potentials_from_elements_at_0_K_eV": {"Cl": -3.06, "O": -4.53}, "in_equilibrium_with": ["the phases into which the crystal would decompose, in its place", "elemental Si", "solid SiO₂ from the Materials Project", "solid BaSi₂O₅ from the Materials Project", "solid BaCl₂ from the Materials Project"]}}, "structure": {"cell": {"a": 11.266, "c": 4.487}, "sites": [["Ba", "3e", 0.3343, 0, 0], ["Si", "1a", 0, 0, 0], ["Si", "2d", "1/3", "2/3", 0.9032], ["Si", "3f", 0.8188, 0, 0.5], ["Si", "6g", 0.1477, 0.6649, 0.4125], ["O", "3f", 0.5289, 0, 0.5], ["O", "6g", 0.0713, 0.1491, 0.7657], ["O", "6g", 0.1114, 0.7863, 0.33], ["O", "6g", 0.186, 0.6018, 0.1308], ["O", "6g", 0.2586, 0.7406, 0.6759]], "relaxed_in": "r²SCAN", "starting_structure": "a measured one from the Crystallography Open Database"}, "ground_state": {"method": "r²SCAN", "program": "our DFT code", "energy_above_hull_meV_per_atom": 30, "magnetic_order": "none"}, "notes_on_the_results": {"notes": ["Charges from +1 to −3 were calculated, in a supercell of 126 atoms whose images lie 11.3 Å apart. There, at one mean-value k-point, away from Γ, VASP relaxed 22 defect structures with PBEsol, and then, with r²SCAN, the best at each charge that the defect held. A relaxation stops, often at its first step in the second functional, once it is predicted to gain under 4 meV more in the first or 8 meV in the second, and that gain is counted. One that runs out of steps may have up to 50 meV left. The size correction (after Kumagai and Oba) uses a static permittivity of 8.3 to 9.2 by axis. Of three sites it is on the one that is lowest at a charge of +1, by 0.28 and 0.75 eV in PBEsol. Its other charges were started only there, and on another site its levels may differ. Of the five sites that O has, only three were calculated.", "Aligned by the mean electrostatic potential, HSE06's valence-band top lies 0.86 eV below r²SCAN's, and its conduction-band bottom 0.31 eV above r²SCAN's, whose gap is 5.29 eV with the supercell's settings. Unless it is said below, a deep level stays put while those edges move, so its depth changes by that edge's shift.", "The formation energies and levels are from single points in our DFT code with r²SCAN, at the same k-point, on the structures that VASP relaxed: the perfect cell's and the defect's at charges of +1, 0, −1, −2 and −3, and also as the trapped electron distorts it. The elements' energies are our DFT code's too, as the chemical potentials are. The structures, the spins, the orbitals that decide which states count and the relaxation that follows a capture are VASP's. So are r²SCAN's own gap and band edges above.", "The level (+1/−1) takes more than one electron at once (negative U), and there the charge 0 lies 0.54 eV higher.", "At a charge of +1, it has 2 Si at 2.24 to 2.40 Å, 1 O at 2.68 Å and 1 Ba at 2.99 Å, where O had 2 Si at 1.66 Å, 1 O at 2.61 Å and 1 Ba at 2.87 Å, and lies 0.4 Å off the site. At a charge of −1, it has 1 Si at 2.21 Å and 2 O at 2.56 to 2.62 Å, where O had 2 Si at 1.66 Å and 1 O at 2.75 Å (of which 1 Si is now 2.82 Å away), and lies 1.8 Å off the site. At a charge of −2, with one unpaired electron and 64% of the atoms' spin on two Si and one Ba, it has 2 Si at 2.37 to 2.53 Å and 6 O at 2.56 to 2.89 Å, where O had 2 Si at 1.66 Å and 2 O at 2.63 to 2.75 Å (of which 1 Si is now 2.90 Å away), and lies 2.0 Å off the site.", "These energies put the crystal 30 meV per atom above its competing phases of other formulas, which is within the functional's error, so it is taken as level with them, which narrows the chemical potentials' range or fixes them.", "The following capture's numbers are only for information, and aren't settled, since the energy of one of its two charges isn't. At a charge of −2 the defect can capture a hole from the valence-band top, which frees 6.29 eV. The atoms then move, by 3.9 amu^½ Å in mass-weighted distance, and give 1.43 eV to phonons, so the emission peaks at 4.86 eV. Of that relaxation, 0.35 eV is the correction for the cell's size, mostly for the ions' polarisation beyond it. The motion and its forces are only those within the cell. By the forces that set off that motion, the phonons' mean energy is 69 meV, and so the Huang–Rhys factor is 21. That makes the band 0.74 eV wide at half its height in the cold, and 0.79 eV at 300 K. The two states' parabolas cross 4.1 eV up, which is the classical barrier to capture without light. Any error in HSE06's gap passes into these energies.", "These numbers aren't settled, and are only for information. With the Fermi level at the valence-band top, the formation energy came out at 16.02 eV at a charge of −2 and 22.70 eV at −3. Counted from the valence-band top, the runs put the level (−1/−2) at 6.29 eV.", "Cl₂ and O₂ are taken as no richer than at 1000 K and 1 bar, and all else is at 0 K. With the Fermi level less than 0.88 eV above the valence-band top its energy is below zero, so it would form until it had pushed the Fermi level back. The supercell's shape and volume were held, and the strain around this Cl reaches its images, so the formation energies may be too high or too low.", "At a charge of −2 it has moved so far that it is really an interstitial beside a vacancy. Only the nearest neighbours are listed, so longer bonds may be left out. HSE06 often makes so wide a gap too narrow, by a few tenths of an eV or, in the widest, by over 2 eV, so levels may lie further from one edge or both than is given, and one just inside the true gap may be missed. The edges' error also passes into the formation energies of charged states, and of those with a shallow or localised carrier.", "The remaining notes are on the crystal's structure and ground state.", "The crystal's relaxation began in space group P3 with 42 atoms in the primitive cell, and ended within 0.03 Å of the higher symmetry of space group P321.", "Another structure of this formula, one from the Materials Project in space group P-6c2, lies 21 meV per atom below the crystal."]}, "run_times": {"this_property": ["Our DFT code, r²SCAN single point, 8 runs: from 43 s (126 atoms, 1 k-point, charged cell) to 1.8 min (126 atoms, 1 k-point, spin-polarised) on 4 vCPUs, summing to 9.7 min.", "Our DFT code, HSE06 single point with band energies (42 atoms, 20 k-points, bands at 1 k-point): 3.0 min on 16 vCPUs (AMD EPYC).", "Our DFT code, r²SCAN single point with band energies (42 atoms, 45 k-points, bands at 4 k-points): 14 s on 16 vCPUs (AMD EPYC).", "Our DFT code, r²SCAN DFPT Γ-point phonons, permittivity and Born charges with their ground state (42 atoms, 20 k-points, further k-points of its own for the field's response): 2.5 min on 16 vCPUs (AMD EPYC).", "pydefect, finite-size charge corrections, 29 runs: 2 to 7 s each on 4 vCPUs, summing to 88 s.", "Our DFT code, r²SCAN single point with band energies (42 atoms, 45 k-points, bands at 13 k-points): 69 s on 4 vCPUs (Intel Xeon).", "Its runs, timed or not, include those on the perfect crystal, and any on an element, but not those behind its hull of competing phases."]}}